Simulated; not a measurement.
{"formula": "La4FeSb2S10", "space_group": "Pbcm", "property": "a calculation that gave no result", "of": "the band gap in the modified Becke–Johnson potential, a semilocal stand-in for a hybrid", "method": {"name": "the mBJ potential, starting from the crystal as relaxed in HSE06", "program": "VASP 6.6.1", "in_general": "Tran and Blaha's potential (2009) is made for gaps. It is self-consistent on the ground state's structure and magnetic order, without spin–orbit coupling. In our tests against measured gaps, it erred by 0.2 eV without bias for 29 common s–p semiconductors, where r²SCAN was 0.55 too low. mBJ averaged 0.7 too low for wide-gap insulators, 0.4 for empty d shells and 1.3 for copper(I). Open d shells can be far off. VASP gives the potential and its levels, and our own scripts find the band edges."}, "notes": ["Its times may leave out other runs that it had begun."], "structure": {"cell": {"a": 15.04, "b": 7.639, "c": 13.383}, "sites": [["La", "4c", 0.1235, 0.25, 0], ["La", "4c", 0.6263, 0.25, 0], ["La", "4d", 0.1902, 0.621, 0.25], ["La", "4d", 0.4371, 0.3767, 0.25], ["Fe", "4c", 0.3765, 0.25, 0], ["Sb", "4d", 0.0371, 0.9573, 0.25], ["Sb", "4d", 0.285, 0.0471, 0.25], ["S", "4d", 0.1256, 0.2364, 0.25], ["S", "4d", 0.3734, 0.7619, 0.25], ["S", "8e", 0.0438, 0.5743, 0.1055], ["S", "8e", 0.2092, 0.5848, 0.6058], ["S", "8e", 0.2903, 0.0741, 0.6024], ["S", "8e", 0.4656, 0.0864, 0.1054]], "relaxed_in": "HSE06", "starting_structure": "a measured one from the Crystallography Open Database"}, "notes_on_the_results": {"notes": ["It was stopped before it finished."]}, "run_times": {"this_calculation": ["VASP, mBJ ground state and band-edge search, including its r²SCAN start, unfinished (68 atoms, 12 k-points, spin-polarised): 13 h on 60 vCPUs (Intel Xeon)."]}}